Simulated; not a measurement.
{"formula": "TaV6W5", "space_group": "Immm", "property": "orbital make-up of the electronic states", "method": {"name": "r²SCAN, with Löwdin's projections of the states", "program": "our DFT code", "known_error": "In our tests on 61 crystals, our DFT code and VASP agreed within 0.05 eV on a centre and 1 point on a share nine times in ten, but another choice of orbitals often changes a share by 10 to 60% of itself, and typically moves a centre by 0.1 eV, or by 0.3 for an early metal's d and 0.7 for a metal's p."}, "notes": ["Our DFT code projects the states on free atoms' orbitals, made orthogonal by Löwdin's method, and our own script averages over energy, so counts and shares are approximate.", "A shell's centre is the mean energy of the middle 80% of its filled states, over all its element's atoms, and its marks are the means around their 10% and 90% points. Its count includes its share of the bonds, so a formally empty shell has one too.", "Energies are from the Fermi level, and states are counted down to −17 eV. A shell may have gaps between its marks, so its centre is a mean and needn't be a level. Weight in a distant band can pull a mark far out, and the centre too.", "Densities of states are of both spins, and are converged to about 5%, except beside narrow peaks and in dips. Those at the Fermi level are averaged over about 0.1 eV, so beside a steep edge they take in its tail.", "The rest of the states lies in shells that aren't named, such as most elements' outer s, or in no orbital, as between the atoms. Most metals' empty p shells aren't projected on, so their neighbours' counts and shares take in part of that weight.", "These states are calculated without spin–orbit coupling, which would split Ta 5d and W 5d."], "structure": {"cell": {"a": 4.351, "b": 6.161, "c": 13.078}, "sites": [["Ta", "2a", 0, 0, 0], ["V", "4h", 0, 0.2448, 0.5], ["V", "8l", 0, 0.2525, 0.1687], ["W", "2d", 0.5, 0, 0.5], ["W", "4i", 0, 0, 0.3328], ["W", "4j", 0.5, 0, 0.1656]], "relaxed_in": "r²SCAN", "starting_structure": "a calculated one from the Alexandria database"}, "values": {"filled_shells": {"Ta 5d": {"electrons_per_atom": 4.1, "centre_eV": -1.99, "lower_mark_eV": -4.0, "upper_mark_eV": -0.4}, "V 3d": {"electrons_per_atom": 3.9, "centre_eV": -1.55, "lower_mark_eV": -3.6, "upper_mark_eV": -0.3}, "W 5d": {"electrons_per_atom": 5.1, "centre_eV": -2.16, "lower_mark_eV": -4.0, "upper_mark_eV": -0.6}}, "states_at_the_fermi_level_per_eV_per_atom": 0.98, "mean_states_per_eV_per_atom_in_ranges_from_the_fermi_level": {"−1.5 to 0 eV": 1.4, "−0.3 to 0 eV": 1.16, "0 to 0.3 eV": 0.75, "0 to 1.5 eV": 0.51}, "shares_at_the_fermi_level_percent": {"V 3d": 52, "W 5d": 26, "Ta 5d": 9, "the rest": 14}, "states_at_the_fermi_level_per_eV_per_atom_of_its_element": {"Ta 5d": 1.0, "V 3d": 1.01, "W 5d": 0.6}}, "ground_state": {"method": "r²SCAN", "program": "our DFT code", "energy_above_hull_meV_per_atom": 54, "magnetic_order": "none"}, "notes_on_the_results": {"notes": ["Within 1.5 eV of the Fermi level the density of states, per eV and atom and averaged over about 0.1 eV, is highest (1.84) at −0.50 eV. It stays above half of that from −2.23 to +0.03 eV, which reaches beyond those 1.5 eV. Within 1.5 eV of the Fermi level it is lowest (0.38) at +0.70 eV."]}, "run_times": {"this_property": ["Our DFT code, r²SCAN single point with density of states (12 atoms, 9×9×9 k-mesh, 16×16×16 k-mesh for the density of states): 70 s on 16 vCPUs (AMD EPYC)."]}}